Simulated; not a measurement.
{"material": "amorphous SiO₂/largely crystalline HfO₂ with an oxide layer of Ho, at 10.9×10¹⁴ cations/cm²", "family": "thinner and thicker dipole layers between amorphous silica and largely crystalline hafnia", "design": {"dopant": "Ho", "codopant": null, "share": 50, "cations": 12}, "added_cations_1e14_per_cm2": {"Ho": 10.88}, "method": "Learned potentials made this structure. NEP89 quenched the two films, and PET-MAD relaxed them, and then, with every mass set to 25 u, melted the middle of the stack at 5000 K, held it at 3200 K for 4.5 ps, cooled it to 1400 K in 9 ps and then to 100 K, and relaxed it. r²SCAN in our DFT code at 500 eV (PAW, Γ point, dipole correction) then relaxed it for up to 12 steps, towards 0.12 eV/Å. Atoms tagged 0 stayed where the potentials put them, and those tagged 2 moved as one body. The undoped stacks' and crystalline oxides' values were calculated beforehand in our DFT code, with the same PAW files. A threshold shift is the vacuum step of a blank, which is the same stack with a layer of HfO₂, less this stack's. The learned potential is poor for open 4f shells, so it melted Y in place of Ho, and only the DFT relaxation tells the two apart. There Ho is trivalent, with its 4f electrons held in the core, so their levels are left out of the gap. The blank's layer has as many cations as this one. What HSE06 adds to the blank is taken from a blank with eight. No cell was tested for whether bonds still join the silica to the hafnia.", "check_against_measurements": "At this dose the method failed its check. With La, Al and Y, mean shifts from the blank were 0.37 V off, where predicting no shift gives 0.29, though the three came out in the measured order. From the stack with no layer, which wasn't the check's zero, they were 0.20 V off. The measured values were interpolated or scaled from other doses, and the other elements and quantities are unchecked at this one. No measured shift was compared for Ho.", "limits": "There is no silicon channel, gate metal or fixed charge, and the layer was put at the interface by hand. The potentials have no explicit long-range electrostatics. PET-MAD's energies favour large dipoles more than r²SCAN's do, so it probably exaggerates differences between layers. The slab's free faces can set its gap. The melt's height is fixed by an assumed volume for each oxide, which the added thickness mostly repeats.", "note": "This is one small glass. Its step scatters from glass to glass by 0.6 to 1.2 V, depending on the layer, so only the mean of many is a prediction. A state's shares are as our DFT code divides it among the atoms, and another division would give other shares.", "caution": "Some of these results are doubtful; see the notes after them.", "zero_of_the_shifts": "The blank only adds HfO₂ to HfO₂, which should shift nothing, yet its vacuum step lies 0.41 ± 0.05 V from that of the stack with no layer, for an unknown cause. So the zero of these shifts is unsure by about that much, and those from the blank were mostly more negative than the measured ones.", "threshold_shift_of_all_cells_V": {"mean": -0.715, "standard_error": 0.075, "cells": 128, "mean_from_the_stack_with_no_layer": -0.305}, "r2SCAN": {"vacuum_step_hafnia_less_silica_eV": -0.238, "slab_gap_eV": 3.797, "highest_filled_state_shares": {"Si": 0.0, "O": 0.94, "Hf": 0.04, "Ho": 0.02}, "lowest_empty_state_shares": {"Si": 0.1, "O": 0.65, "Hf": 0.01, "Ho": 0.25}, "threshold_shift_V": -1.449, "largest_force_left_eV_per_angstrom": 0.06, "dopants": {"Ho": {"effective_coordination_number": 5.27, "oxygen_bond_angstrom": 2.25, "share_of_its_oxygens_on_Si": 0.22, "share_of_its_oxygens_on_Hf": 0.7}}, "Si_O_Si_bridges": 44, "oxygens_on_one_Si": 8, "O_O_bonds": 0}, "structure_from_the_learned_potentials": {"cell_angstrom": [10.5, 10.5, 30.0], "elements": "Si O Si O O O O O O Si O O O O Si Si O Si O Si O O O O Si O Si Si O O Si O O Si Si Si O O O Si O Si O O O Si Si Si Si O O O O O O O O O O O Si Si O O Si O O Si O O O O Hf O O O O O O O O O O O Hf Hf Hf O Hf O O O O O Hf Hf O O Hf O Hf O O O Hf O O O O Hf Hf O O Hf O O O O Hf Hf O O Hf Hf O O Hf O O Hf O O O Hf Hf O O O Hf O Hf O Hf O Ho O Ho Ho O O Ho Ho Ho O O O Ho Ho O O O Ho O O O Ho O Ho O Ho O O O O", "tags": "111010101100101011100001100001100000100110101101111001101110001000011100111121222112111212221112212122221211222122212111211211122111122112212222111111111111111111111111111111", "positions_angstrom": [[5.619, 8.322, 11.492], [9.99, 1.196, 9.847], [2.652, 9.011, 12.45], [9.895, 1.526, 5.94], [5.834, 1.654, 11.993], [2.95, 8.216, 5.218], [2.354, 8.764, 14.009], [3.954, 6.67, 8.643], [7.767, 2.877, 9.572], [8.502, 5.604, 13.878], [7.539, 0.433, 5.172], [5.524, 9.154, 5.143], [1.631, 7.85, 11.722], [8.316, 4.594, 7.584], [8.45, 1.548, 10.234], [4.426, 3.384, 8.466], [1.235, 6.205, 15.865], [7.276, 4.21, 8.778], [1.723, 2.08, 10.463], [0.412, 2.685, 6.483], [1.203, 8.597, 7.13], [1.874, 0.763, 8.108], [1.94, 2.366, 6.067], [7.739, 5.123, 12.517], [6.525, 5.35, 11.502], [10.326, 4.081, 5.918], [7.068, 9.426, 5.613], [8.041, 10.284, 8.213], [0.317, 2.795, 8.112], [5.351, 8.606, 9.896], [2.048, 1.618, 12.006], [9.375, 7.399, 7.164], [2.1, 6.208, 6.712], [9.219, 7.242, 5.546], [4.06, 9.236, 5.873], [2.875, 1.327, 6.918], [10.008, 9.329, 14.053], [3.12, 4.274, 8.138], [8.546, 5.795, 5.221], [7.182, 1.793, 12.924], [4.248, 8.773, 12.281], [1.636, 7.568, 5.94], [6.911, 8.972, 12.148], [5.764, 4.244, 8.113], [7.101, 5.288, 9.993], [4.786, 2.794, 11.552], [8.265, 1.59, 6.049], [4.144, 8.254, 8.878], [1.519, 7.69, 10.071], [4.534, 2.856, 9.977], [7.72, 0.118, 9.77], [0.289, 7.352, 5.013], [3.415, 0.221, 5.874], [7.543, 5.453, 15.171], [2.735, 8.668, 9.606], [9.588, 9.929, 7.877], [5.382, 4.25, 12.0], [3.401, 2.506, 12.332], [8.385, 1.834, 11.822], [7.849, 1.303, 7.628], [10.303, 8.498, 7.927], [2.657, 5.803, 8.187], [1.645, 6.183, 9.435], [7.112, 9.356, 7.245], [8.732, 4.411, 6.04], [4.313, 8.902, 7.424], [8.168, 8.371, 5.012], [0.877, 1.66, 9.136], [2.308, 0.003, 11.943], [0.089, 8.197, 9.507], [4.19, 2.051, 7.564], [7.878, 3.098, 5.547], [2.347, 9.725, 17.976], [9.534, 1.03, 18.726], [4.206, 10.476, 18.579], [8.828, 7.755, 17.112], [0.706, 4.235, 24.987], [3.737, 2.905, 20.728], [4.208, 4.235, 24.987], [0.707, 9.484, 24.988], [9.459, 1.826, 22.978], [10.063, 4.885, 18.48], [5.705, 3.401, 16.873], [7.708, 9.483, 24.987], [7.937, 9.089, 13.881], [6.919, 3.685, 18.488], [5.996, 6.294, 20.498], [4.209, 9.484, 24.987], [2.72, 7.485, 20.723], [5.958, 9.801, 23.168], [5.956, 1.828, 22.978], [9.459, 9.8, 23.167], [2.53, 0.212, 16.1], [2.976, 4.04, 18.25], [2.547, 4.414, 20.146], [2.457, 8.333, 24.558], [4.204, 7.043, 24.925], [4.026, 5.756, 21.228], [9.459, 3.084, 24.56], [0.535, 0.605, 21.43], [4.208, 5.668, 23.457], [7.71, 4.234, 24.988], [7.71, 7.042, 24.928], [4.209, 1.794, 24.934], [8.818, 7.997, 21.126], [2.458, 4.553, 23.169], [2.121, 9.214, 20.018], [8.314, 3.013, 17.304], [9.459, 4.548, 23.165], [5.958, 3.083, 24.561], [9.459, 8.333, 24.559], [7.417, 0.694, 21.315], [0.708, 7.042, 24.932], [4.21, 0.422, 23.462], [2.452, 7.079, 22.974], [4.581, 7.992, 20.099], [0.709, 1.793, 24.933], [6.92, 9.554, 18.192], [9.784, 4.875, 20.436], [8.955, 9.691, 17.95], [2.46, 1.831, 22.979], [4.544, 0.434, 21.262], [9.264, 1.201, 20.677], [2.458, 3.085, 24.562], [2.253, 6.422, 19.115], [0.476, 9.141, 17.501], [5.658, 9.769, 19.738], [5.959, 4.551, 23.169], [5.959, 7.077, 22.976], [5.655, 2.312, 20.967], [6.946, 8.165, 20.581], [9.211, 9.596, 20.1], [8.667, 3.17, 20.172], [7.709, 0.418, 23.46], [0.708, 5.67, 23.458], [1.004, 5.657, 21.346], [7.932, 5.872, 21.328], [7.708, 1.792, 24.93], [0.71, 0.421, 23.461], [1.932, 1.278, 18.451], [7.71, 5.668, 23.458], [9.461, 7.076, 22.976], [5.958, 8.334, 24.558], [2.459, 9.805, 23.17], [0.464, 7.384, 14.111], [0.536, 2.484, 15.95], [0.009, 2.774, 18.027], [0.502, 0.409, 15.209], [6.968, 2.906, 14.071], [4.963, 6.245, 15.796], [3.192, 5.889, 16.925], [1.264, 3.816, 14.586], [4.276, 9.403, 15.406], [8.751, 7.204, 13.675], [5.137, 0.848, 15.858], [7.523, 0.548, 13.874], [7.184, 1.556, 15.997], [0.14, 6.866, 17.796], [6.478, 5.852, 18.569], [6.501, 8.678, 15.162], [3.294, 3.922, 15.394], [5.441, 4.359, 14.907], [9.803, 6.959, 19.868], [8.94, 0.196, 16.213], [10.057, 5.11, 13.891], [2.442, 1.052, 20.58], [5.708, 6.716, 11.699], [6.838, 7.054, 16.663], [0.876, 3.305, 20.228], [3.756, 2.043, 17.141], [6.13, 1.864, 19.102], [1.091, 1.935, 13.261], [3.369, 8.245, 17.019], [6.116, 4.171, 20.424]]}, "structure_after_r2SCAN": {"cell_angstrom": [10.5, 10.5, 30.0], "elements": "Si O Si O O O O O O Si O O O O Si Si O Si O Si O O O O Si O Si Si O O Si O O Si Si Si O O O Si O Si O O O Si Si Si Si O O O O O O O O O O O Si Si O O Si O O Si O O O O Hf O O O O O O O O O O O Hf Hf Hf O Hf O O O O O Hf Hf O O Hf O Hf O O O Hf O O O O Hf Hf O O Hf O O O O Hf Hf O O Hf Hf O O Hf O O Hf O O O Hf Hf O O O Hf O Hf O Hf O Ho O Ho Ho O O Ho Ho Ho O O O Ho Ho O O O Ho O O O Ho O Ho O Ho O O O O", "tags": "111010101100101011100001100001100000100110101101111001101110001000011100111121222112111212221112212122221211222122212111211211122111122112212222111111111111111111111111111111", "positions_angstrom": [[5.665, 8.307, 11.487], [9.999, 1.176, 9.818], [2.68, 8.958, 12.402], [9.895, 1.526, 5.94], [5.871, 1.647, 11.836], [2.95, 8.216, 5.218], [2.368, 8.651, 13.936], [3.954, 6.67, 8.643], [7.778, 2.877, 9.558], [8.488, 5.564, 13.826], [7.539, 0.433, 5.172], [5.524, 9.154, 5.143], [1.669, 7.785, 11.677], [8.316, 4.594, 7.584], [8.466, 1.543, 10.212], [4.426, 3.384, 8.466], [1.234, 6.065, 15.656], [7.274, 4.209, 8.779], [1.739, 2.065, 10.439], [0.412, 2.685, 6.483], [1.203, 8.597, 7.13], [1.874, 0.763, 8.108], [1.94, 2.366, 6.067], [7.714, 5.122, 12.456], [6.481, 5.349, 11.481], [10.326, 4.081, 5.918], [7.068, 9.426, 5.613], [8.041, 10.284, 8.213], [0.317, 2.795, 8.112], [5.369, 8.605, 9.884], [2.065, 1.547, 11.962], [9.375, 7.399, 7.164], [2.1, 6.208, 6.712], [9.219, 7.242, 5.546], [4.06, 9.236, 5.873], [2.875, 1.327, 6.918], [10.096, 9.27, 13.802], [3.12, 4.274, 8.138], [8.546, 5.795, 5.221], [7.174, 1.75, 12.82], [4.293, 8.792, 12.272], [1.636, 7.568, 5.94], [6.998, 8.874, 12.106], [5.764, 4.244, 8.113], [7.072, 5.291, 9.974], [4.778, 2.771, 11.524], [8.265, 1.59, 6.049], [4.158, 8.251, 8.882], [1.521, 7.678, 10.04], [4.496, 2.867, 9.964], [7.719, 0.12, 9.762], [0.289, 7.352, 5.013], [3.415, 0.221, 5.874], [7.506, 5.361, 15.085], [2.73, 8.66, 9.573], [9.588, 9.929, 7.877], [5.35, 4.23, 11.995], [3.423, 2.414, 12.312], [8.434, 1.834, 11.794], [7.849, 1.303, 7.628], [10.303, 8.498, 7.927], [2.657, 5.803, 8.187], [1.629, 6.17, 9.411], [7.112, 9.356, 7.245], [8.732, 4.411, 6.04], [4.313, 8.902, 7.424], [8.168, 8.371, 5.012], [0.881, 1.656, 9.128], [2.315, -0.064, 11.87], [0.088, 8.196, 9.499], [4.19, 2.051, 7.564], [7.878, 3.098, 5.547], [2.305, 9.591, 17.681], [9.427, 0.856, 18.345], [4.168, 10.327, 18.259], [8.826, 7.573, 16.782], [0.59, 4.051, 24.644], [3.619, 2.732, 20.378], [4.092, 4.052, 24.644], [0.592, 9.301, 24.645], [9.344, 1.642, 22.635], [9.978, 4.753, 18.189], [5.615, 3.251, 16.657], [7.592, 9.3, 24.644], [8.011, 9.081, 13.914], [6.869, 3.538, 18.225], [5.886, 6.131, 20.207], [4.093, 9.3, 24.644], [2.634, 7.341, 20.41], [5.843, 9.617, 22.825], [5.84, 1.644, 22.635], [9.343, 9.617, 22.824], [2.508, 0.116, 15.853], [2.85, 3.912, 17.951], [2.433, 4.255, 19.842], [2.341, 8.15, 24.215], [4.089, 6.86, 24.582], [3.908, 5.589, 20.9], [9.343, 2.9, 24.217], [0.414, 0.429, 21.082], [4.093, 5.485, 23.114], [7.594, 4.051, 24.645], [7.594, 6.858, 24.585], [4.093, 1.61, 24.592], [8.714, 7.852, 20.814], [2.342, 4.369, 22.826], [2.041, 9.073, 19.706], [8.256, 2.862, 17.025], [9.343, 4.364, 22.822], [5.842, 2.9, 24.218], [9.343, 8.149, 24.216], [7.308, 0.473, 20.966], [0.592, 6.858, 24.589], [4.094, 0.238, 23.119], [2.336, 6.896, 22.631], [4.496, 7.834, 19.794], [0.593, 1.61, 24.59], [6.858, 9.274, 17.875], [9.673, 4.727, 20.137], [8.894, 9.493, 17.622], [2.344, 1.648, 22.636], [4.425, 0.263, 20.934], [9.15, 1.007, 20.318], [2.342, 2.902, 24.219], [2.156, 6.293, 18.804], [0.424, 9.038, 17.123], [5.602, 9.616, 19.434], [5.844, 4.368, 22.826], [5.843, 6.893, 22.633], [5.53, 2.136, 20.635], [6.856, 8.0, 20.268], [9.121, 9.424, 19.746], [8.581, 3.002, 19.826], [7.594, 0.235, 23.117], [0.592, 5.487, 23.115], [0.899, 5.489, 21.015], [7.832, 5.7, 20.991], [7.592, 1.608, 24.587], [0.594, 0.237, 23.118], [1.858, 1.139, 18.176], [7.594, 5.484, 23.115], [9.346, 6.893, 22.633], [5.842, 8.15, 24.215], [2.343, 9.621, 22.827], [0.466, 7.309, 13.964], [0.538, 2.373, 15.772], [-0.075, 2.641, 17.794], [0.493, 0.301, 15.045], [6.976, 2.844, 13.973], [4.942, 6.14, 15.596], [3.162, 5.778, 16.689], [1.214, 3.757, 14.449], [4.29, 9.299, 15.21], [8.758, 7.163, 13.676], [5.047, 0.778, 15.59], [7.379, 0.458, 13.707], [7.073, 1.421, 15.809], [0.114, 6.705, 17.543], [6.413, 5.699, 18.308], [6.446, 8.592, 15.023], [3.26, 3.834, 15.181], [5.419, 4.274, 14.752], [9.729, 6.823, 19.579], [8.774, -0.081, 15.812], [10.036, 5.053, 13.758], [2.33, 0.896, 20.279], [5.627, 6.689, 11.656], [6.763, 6.994, 16.502], [0.766, 3.139, 19.932], [3.609, 1.955, 16.817], [6.126, 1.666, 18.819], [1.072, 1.856, 13.175], [3.333, 8.105, 16.768], [5.993, 3.998, 20.129]]}, "notes_on_the_results": {"known_limit": "Where our DFT code holds a lanthanide's 4f shell in the core, it uses pslibrary's PAW files with an added f projector. That projector was set by agreement with VASP, so a repeat in VASP isn't wholly independent. "}, "run_times": ["melt and quench of 2 cells with the learned potential PET-MAD, 64 runs (174 atoms): 2,765 to 5,926 s each on 4 vCPUs (AMD EPYC, Intel Xeon).", "r²SCAN relaxation in our DFT code, 128 runs (174 atoms): 174 to 1,104 s each on 16 vCPUs (AMD EPYC, Intel Xeon).", "HSE06 single point in our DFT code, 4 runs (174 atoms): 585 to 1,023 s each on 16 vCPUs (AMD EPYC, Intel Xeon)."]}